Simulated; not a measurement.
{"formula": "La3AgSnS7", "space_group": "P6_3", "property": "Seebeck coefficient against doping and temperature", "of": {"carriers": "electrons"}, "method": {"name": "Boltzmann equation at a constant relaxation time, on r²SCAN's bands with spin–orbit coupling", "program": "The DFT code and BoltzTraP2 26.3.1", "known_error": "In our only tests with gaps over 1 eV in r²SCAN, on three oxides and TiCoSb, whose gaps reach 2.2 eV, it fell short of all 14 measured coefficients, typically by a third. Our checks add no k-points between the lines that a note describes, so a value can occasionally be off by several times what they show, above all where many bands cross near an edge, as in a supercell."}, "notes": ["Each mass is that of one parabolic band with as many electrons and the same conductivity or Seebeck coefficient.", "The values without an axis are for grains of all orientations side by side.", "While one sign of carrier conducts, the coefficient depends on how the relaxation time changes with energy, and not on its length. The second set of values has scattering in proportion to the density of states, which in doped crystals missed measurements by more, nearly always falling short, and sometimes had the wrong sign.", "The highest power factor is sought among the dopings of 10¹⁷ to 10²¹ per cm³ that give the coefficient the carriers' own sign, and leave the Fermi level within 0.5 eV of the gap.", "Doping only moves the Fermi level in the static crystal's bands, which is crude at 10²¹ per cm³. Phonon drag and polarons are left out, and whether the crystal can be so doped or so heated isn't calculated.", "The remaining notes are on the crystal's structure and ground state.", "r²SCAN puts Cu's and Ag's filled d levels too high, so such a compound's gap is typically 0.6 to 1.1 eV too narrow, and can close."], "values": {"net_doping_per_cm3": [1e+18, 1e+19, 1e+20, 1e+21], "seebeck_coefficient_microvolt_per_K": {"300 K": [-651, -454, -263, -86], "600 K": [-720, -522, -324, -127], "900 K": [-751, -552, -354, -155]}, "seebeck_coefficient_with_scattering_by_density_of_states_microvolt_per_K": {"300 K": [-558, -362, -183, -58], "600 K": [-672, -474, -280, -104], "900 K": [-727, -528, -332, -146]}, "seebeck_coefficient_by_axis_microvolt_per_K": {"a": {"300 K": [-643, -445, -251, -69], "600 K": [-705, -507, -309, -111], "900 K": [-739, -541, -342, -145]}, "c": {"300 K": [-657, -460, -271, -94], "600 K": [-729, -530, -332, -134], "900 K": [-757, -558, -360, -159]}}, "conductivity_over_relaxation_time_1e18_per_ohm_m_s": {"300 K": [0.02, 0.2, 2.0, 17], "600 K": [0.015, 0.15, 1.5, 13], "900 K": [0.012, 0.12, 1.1, 9.9]}, "conductivity_over_relaxation_time_by_axis_1e18_per_ohm_m_s": {"a": {"300 K": [0.012, 0.12, 1.2, 8.8], "600 K": [0.0082, 0.082, 0.8, 6.2], "900 K": [0.0059, 0.059, 0.58, 4.7]}, "c": {"300 K": [0.036, 0.36, 3.5, 33], "600 K": [0.029, 0.29, 2.9, 25], "900 K": [0.023, 0.23, 2.3, 20]}}, "fermi_level_above_the_conduction_band_bottom_eV": {"300 K": [-0.12, -0.06, 0.0, 0.1], "600 K": [-0.31, -0.19, -0.07, 0.07], "900 K": [-0.53, -0.35, -0.17, 0.03]}, "conductivity_mass_in_electron_masses": {"300 K": [1.4, 1.4, 1.4, 1.7], "600 K": [1.8, 1.9, 1.9, 2.2], "900 K": [2.4, 2.4, 2.5, 2.8]}, "seebeck_mass_in_electron_masses": {"300 K": [3.4, 3.4, 3.5, 3.0], "600 K": [2.9, 2.9, 2.9, 2.4], "900 K": [2.4, 2.4, 2.4, 2.1]}, "highest_power_factor_over_relaxation_time_1e10_W_per_m_K2_s": {"300 K": 18, "600 K": 24, "900 K": 25}, "doping_at_that_power_factor_per_cm3": {"300 K": 4e+20, "600 K": 5e+20, "900 K": 6e+20}, "seebeck_coefficient_at_that_power_factor_microvolt_per_K": {"300 K": -162, "600 K": -189, "900 K": -195}, "gap_of_these_bands_eV": 2.38}, "structure": {"cell": {"a": 10.486, "c": 6.049}, "sites": [["Ag", "2a", 0, 0, 0], ["La", "6c", 0.1311, 0.359, 0.0654], ["Sn", "2b", "1/3", "2/3", 0.6435], ["S", "2b", "1/3", "2/3", 0.2541], ["S", "6c", 0.0953, 0.5788, 0.8108], ["S", "6c", 0.1003, 0.2664, 0.5392]], "relaxed_in": "r²SCAN", "starting_structure": "a calculated one from the Materials Project"}, "ground_state": {"method": "r²SCAN", "program": "dft", "energy_above_hull_meV_per_atom": 0, "magnetic_order": "none"}, "notes_on_the_results": {"notes": ["The bands have a gap of 2.38 eV, against a gap of 2.40 eV without spin–orbit coupling. r²SCAN puts empty f bands too low and filled ones too high, so these results would be unreliable if the narrow f bands of La lay near a band edge, which this calculation doesn't tell.", "Within 0.3 eV of their bottom, the conduction bands have minima at a point near k = (0, 0, 0.32) (2 valleys), at K (2 valleys, 0.03 eV higher), at H (one valley, 0.14 eV higher), at M (3 valleys, in one spin–orbit branch, 0.23 eV higher) and further off at other points. Here k is in the reciprocal axes of the conventional cell. Valleys with a barrier of under 15 meV between them count as one. Where the coupling parts the spins, a valley that is named for a point may lie beside it. Where two bands cross, the interpolation can make the crossing look like a valley.", "The sums count the calculated bands' states within 1.2 eV of the band edges, with BoltzTraP2's limit on the Fermi function's argument (fd._FD_XMAX) set to 60. For the second set, our script finds the mean squared velocity at each energy in bins of 0.005 meV, on up to eight randomly shifted k-meshes. Some of the higher conduction bands in that range were left out, which can make the values at 900 K slightly off.", "BoltzTraP2 interpolated the bands from 391 k-points that symmetry leaves distinct, and misses further points near the edges by about 3 meV. The crystal's lattice planes lie up to 9.1 Å apart, so each k-point near a band edge was put on a line of 16 across the zone, at right angles to those planes. As a check, the sums were repeated with lines of half as many, with other random shifts. That changes the given tables of Seebeck coefficients and conductivities by 2% or less, with a coefficient's size taken as at least 86 μV/K and at most 500."]}, "run_times": {"this_property": ["r²SCAN+SOC single point with band energies, 3 runs (24 atoms, 36 k-points): from 54 s (bands at 16 k-points) to 3.6 min (bands at 90 k-points) on 16 vCPUs (AMD EPYC), summing to 7.8 min.", "r²SCAN+SOC single point with band energies, 2 runs (24 atoms, 36 k-points, bands at 119 k-points): 4.3 to 6.7 min each on 16 vCPUs (Intel Xeon).", "BoltzTraP2, band interpolation and Boltzmann transport, 2 runs (24 atoms, 76 bands): 40 s (391 irreducible k-points) and 46 s (216 irreducible k-points) on 4 vCPUs (AMD EPYC).", "BoltzTraP2, band interpolation and search for valleys (24 atoms, 76 bands, 159 irreducible k-points): 3 s on 4 vCPUs (AMD EPYC).", "Together these used 5.1 vCPU-hours."]}}